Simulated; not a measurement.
{"formula": "KTlGeSeS2", "space_group": "P-1", "property": "effective masses", "method": {"name": "r²SCAN+rVV10 without spin–orbit coupling or phonons, as the bare bands' conductivity masses, averaged over each edge's carriers at 300 K", "program": "The DFT code and BoltzTraP2 26.3.1", "known_error": "In our tests against HSE06 with spin–orbit coupling, r²SCAN's mean masses were 8% off for the electrons of 12 semiconductors and 13% off for the holes of nine, which were mostly too light."}, "notes": ["A carrier's mass is the harmonic mean over directions.", "The distance to the next band is the least at one k-point, among the states within 0.1 eV of the edge.", "Spin–orbit coupling on its heavy atoms can change the masses markedly.", "Coordinates of k are in the reciprocal axes of the conventional cell.", "The remaining notes are on the crystal's structure and ground state.", "The gap in r²SCAN+rVV10 is typically 20 to 30% too narrow, by our tests."], "values": {"electron_mass_mₑ": 1.1, "electron_masses_by_direction_mₑ": {"at 13° from [111]": 0.82, "at 26° from the normal to the bc plane": 1.0, "at 8° from [01−1]": 2.1}, "electron_density_of_states_mass_mₑ": 1.7, "effective_density_of_conduction_states_at_300_K_per_cm3": 5.8e+19, "conduction_bottom_at": "near k = (−0.01, 0.01, 0.27)", "distance_to_the_next_conduction_band_eV": 0.65, "hole_mass_mₑ": 1.2, "hole_masses_by_direction_mₑ": {"at 11° from a": 0.58, "at 25° from b": 1.8, "at 18° from the normal to the ab plane": 3.3}, "hole_density_of_states_mass_mₑ": 1.5, "effective_density_of_valence_states_at_300_K_per_cm3": 4.7e+19, "valence_top_at": "zone-boundary point k = (0.5, 0.5, 0)", "distance_to_the_next_valence_band_eV": 0.32}, "structure": {"cell": {"a": 6.705, "b": 7.328, "c": 8.501, "alpha": 88.21, "beta": 68.77, "gamma": 61.76}, "sites": [["K", "2i", 0.1039, 0.0669, 0.1862], ["Tl", "2i", 0.2783, 0.3243, 0.6124], ["Ge", "2i", 0.4255, 0.457, 0.1854], ["Se", "2i", 0.449, 0.8853, 0.7639], ["S", "2i", 0.2089, 0.6982, 0.4119], ["S", "2i", 0.2386, 0.5281, -0.0033]], "relaxed_in": "r²SCAN+rVV10", "starting_structure": "a calculated one from the Open Quantum Materials Database"}, "ground_state": {"method": "r²SCAN+rVV10", "program": "dft", "energy_above_hull_meV_per_atom": 10, "magnetic_order": "none"}, "run_times": {"this_property": ["r²SCAN+rVV10 single point with band energies, 5 runs (12 atoms, 32 k-points): from 8 s (bands at 85 k-points) to 23 s (bands at 262 k-points) on 16 vCPUs, summing to 73 s.", "r²SCAN+rVV10 single point with band energies (12 atoms, 32 k-points, bands at 1 k-point): 21 s on 4 vCPUs (Intel Xeon).", "BoltzTraP2, band interpolation and Boltzmann transport (12 atoms, 3 bands, 607 irreducible k-points): 6 s on 4 vCPUs (AMD EPYC).", "Together these used 21 vCPU-minutes."]}}